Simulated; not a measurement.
{"formula": "Ag3VCl7", "space_group": "Cm", "property": "refractive index and optical absorption", "method": {"name": "r²SCAN+U+rVV10 by independent particles, moved to HSE06's gap, without excitons, local fields, phonons or spin–orbit coupling", "program": "dft", "known_error": "We have no test on magnets, and in our tests on 54 other crystals with direct gaps over 1.2 eV, it missed the refractive index measured below the gap by 3% on average."}, "notes": ["HSE06 can hold up moments and open a false gap in a compound that is really a metal, as many with one d electron or a mixed valence are.", "The onsets share the error of HSE06's gap. In our tests on 44 magnetic insulators of 3d metals, HSE06 missed the measured gap, mostly an edge of absorption, by 0.7 eV on average, and was usually too wide.", "Coordinates of k are in the reciprocal axes of the conventional cell.", "The remaining notes are on the crystal's structure and ground state.", "In our tests on five chlorides and bromides, the gap in r²SCAN with a U was up to 1.5 eV too narrow.", "r²SCAN+U+rVV10 can choose the wrong magnetic order, or give one to a crystal that really has none.", "A U can give moments to a compound with one d electron that really has none, as it does the metal SrVO₃, and VO₂, whose ions really pair."], "caution": "Some of these results are doubtful; see the notes after them.", "values": {"refractive_index_at_long_wavelengths": 2.37, "electronic_permittivity": 5.64, "refractive_index_at_589_nm": 1.84, "refractive_index_at_589_nm_by_polarisation": {"at 47° from a": 1.74, "at 14° from c": 1.9, "along b": 1.99}, "birefringence_at_long_wavelengths": 0.154, "birefringence_at_589_nm": 0.248, "abbe_number": null, "onset_of_direct_absorption_at_1_per_μm_eV": 1.47, "onset_above_band_gap_eV": 0.1, "onset_of_direct_absorption_at_10_per_μm_eV": 1.57, "direct_absorption_at_589_nm_per_μm": 26, "efficiency_of_an_ideal_solar_cell_0.5_μm_thick_by_direct_absorption_percent": 30.5}, "structure": {"cell": {"a": 11.91, "b": 7.163, "c": 7.502, "beta": 122.92}, "sites": [["Ag", "2a", 0, 0, 0], ["Ag", "4b", 0.0323, 0.2813, 0.4522], ["V", "2a", 0.638, 0, -0.0157], ["Cl", "2a", 0.1352, 0, 0.3959], ["Cl", "2a", 0.5232, 0, 0.1566], ["Cl", "2a", 0.7323, 0, 0.7709], ["Cl", "4b", -0.0209, 0.2738, 0.746], ["Cl", "4b", 0.2728, 0.2638, 0.1796]], "relaxed_in": "r²SCAN+U+rVV10 (U = 1 eV on V)", "starting_structure": "a calculated one from the Alexandria database"}, "ground_state": {"method": "r²SCAN+U+rVV10", "program": "dft", "energy_above_hull_meV_per_atom": 79, "magnetic_order": "ferromagnetic"}, "notes_on_the_results": {"notes": ["Every transition is moved up by 0.96 eV, which makes the least direct gap 1.39 eV, as in HSE06. The band gap in HSE06 is 1.37 eV, and without phonons nothing is absorbed between the two.", "The transition across r²SCAN+U+rVV10's least direct gap, at the zone-boundary point k = (1, 0, 0), is forbidden or nearly so: its Kane energy 2|p|²/m is under 0.01 eV. No transition at that point up to 3.0 eV higher has a mean Kane energy of 1 eV.", "Some polarisation reaches 1 per μm at 1.43 eV, and at 1.53 eV all of them do, a spread of 0.10 eV. The first polarisation lies along b and the last at 25° from a, 90° apart.", "Up to 8 eV, the mean ε₂, smoothed by 0.1 eV, has peaks of 6.4 at 1.8 eV, 2.2 at 3.1 eV and 3.0 at 5.3 eV.", "Light of 589 nm lies above the direct gap, so the index there is the real part of a complex one, which we haven't tested and which can change fast with the wavelength. The mean index doesn't rise from 656 nm to 486, where it is 2.71 and 1.57, so it has no Abbe number.", "Sunlight (AM1.5G) offers 34.0 mA/cm² above the band gap of 1.37 eV, of which a film 500 nm thick on a mirror, with no reflection at its front, absorbs 30.9. With only the radiative loss of a perfect absorber with that gap, a film's efficiency would be 30.5%. That is as uncertain as the absorption near the edge.", "The shift exceeds the gap that it corrects, so the strength of the absorption near the edge is uncertain. Where that absorption is strong, the index is uncertain too, even at long wavelengths. In a magnet one shift for all transitions is crude, and those within an ion's own shell, which colour many such crystals, are missing.", "The remaining notes are on the crystal's structure and ground state.", "The crystal's relaxation moved far from the starting structure."]}, "run_times": {"this_property": ["HSE06 single point with band energies (11 atoms, 3×3×3 k-mesh, bands at 7 k-points, spin-polarised): 91 s on 16 vCPUs (Intel Xeon).", "r²SCAN+U+rVV10 single point with independent-particle optics (11 atoms, 256 k-points, 115 bands, k·p interpolation between the k-points, spin-polarised): 2.6 min on 16 vCPUs (Intel Xeon).", "r²SCAN+U+rVV10 single point with independent-particle optics (11 atoms, 256 k-points, 1 k-point for the optics, 20 empty bands, spin-polarised): 54 s on 16 vCPUs (AMD EPYC).", "Together these used 80 vCPU-minutes."]}}